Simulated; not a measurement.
{"formula": "Ba2Sr4Sb3O2", "space_group": "I4/mmm", "property": "Bader charges", "method": {"name": "r²SCAN+rVV10, with Bader's analysis of the density", "program": "our DFT code", "known_error": "In our tests on over 100 crystals, our DFT code's and VASP's mean charges of an element differed by 0.01 e in the median, and by about 0.3 e at most, in perchlorates, where our DFT code's match a calculation with all the electrons."}, "notes": ["Sites are numbered by element in the order of the structure's list, and are given only where an element's atoms differ by 0.05 e or more.", "A Bader charge is not an oxidation state: in a salt it's usually smaller, and in an alloy it also counts how the atoms share the space.", "Our own script averages the atoms' charges, and gives any maximum of the density on a bond between two like atoms of a non-metal or metalloid to those atoms.", "Electrons between the atoms, as in an electride, count as an atom's unless the density has a maximum there.", "The values leave out spin–orbit coupling."], "structure": {"cell": {"a": 5.059, "c": 27.019}, "sites": [["Ba", "4e", 0, 0, 0.3073], ["Sr", "8g", 0, 0.5, 0.0817], ["Sb", "2a", 0, 0, 0], ["Sb", "4e", 0, 0, 0.1707], ["O", "4e", 0, 0, 0.4015]], "relaxed_in": "r²SCAN+rVV10", "starting_structure": "a calculated one from the Alexandria database"}, "values": {"mean_charges_e": {"Ba": 1.33, "Sr": 1.42, "Sb": -1.78, "O": -1.51}, "charges_of_unlike_sites_e": {"Sb1": -1.87, "Sb2": -1.74}, "mean_basin_volumes_Å3": {"Ba": 30.5, "Sr": 19.7, "Sb": 55.8, "O": 19.2}}, "ground_state": {"method": "r²SCAN+rVV10", "program": "our DFT code", "energy_above_hull_meV_per_atom": 90, "magnetic_order": "none"}, "run_times": {"this_property": ["Our DFT code, r²SCAN+rVV10 single point with Bader charges (11 atoms, 256 k-points): 54 s on 4 vCPUs (AMD EPYC)."]}}